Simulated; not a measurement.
{"formula": "Cs5TaS4Br2", "space_group": "Amm2", "property": "Bader charges", "method": {"name": "r²SCAN+rVV10, with Bader's analysis of the density", "program": "our DFT code", "known_error": "In our tests on over 100 crystals, our DFT code's and VASP's mean charges of an element differed by 0.01 e in the median, and by about 0.3 e at most, in perchlorates, where our DFT code's match a calculation with all the electrons."}, "notes": ["A Bader charge is not an oxidation state: in a salt it's usually smaller, and in an alloy it also counts how the atoms share the space.", "Our own script averages the atoms' charges, and gives any maximum of the density on a bond between two like atoms of a non-metal or metalloid to those atoms.", "The values leave out spin–orbit coupling.", "The remaining notes are on the crystal's structure and ground state.", "The gap in r²SCAN+rVV10 is typically 20 to 30% too narrow, by our tests."], "structure": {"cell": {"a": 10.5, "b": 11.51, "c": 8.182}, "sites": [["Cs", "2a", 0, 0, 0], ["Cs", "8f", 0.2701, 0.1863, 0.4577], ["Ta", "2b", 0.5, 0, 0.9363], ["S", "4c", 0.3214, 0, 0.0956], ["S", "4e", 0.5, 0.1579, 0.7692], ["Br", "4d", 0, 0.2271, 0.7131]], "relaxed_in": "r²SCAN+rVV10", "starting_structure": "a calculated one from the Alexandria database"}, "values": {"mean_charges_e": {"Cs": 0.83, "Ta": 2.09, "S": -1.14, "Br": -0.83}, "mean_basin_volumes_Å3": {"Cs": 39.5, "Ta": 15.0, "S": 39.6, "Br": 44.6}}, "ground_state": {"method": "r²SCAN+rVV10", "program": "our DFT code", "energy_above_hull_meV_per_atom": 76, "magnetic_order": "none"}, "notes_on_the_results": {"notes": ["The basins leave out 7% of the cell, where the density is under 0.001 electrons per bohr³."]}, "run_times": {"this_property": ["Our DFT code, r²SCAN+rVV10 single point with Bader charges (12 atoms, 96 k-points): 85 s on 4 vCPUs (Intel Xeon)."]}}